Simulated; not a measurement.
{"formula": "Pd8Ag", "space_group": "I4/mmm", "property": "magnetic moments under pressure", "method": {"name": "r²SCAN, from cells of slightly less and more volume with the shape and atoms relaxed, at 0 K", "program": "dft", "known_error": "In our tests of r²SCAN on three strongly magnetic metals, the net moment's fall with pressure was within 12% of the measured one in two of them, but three times too small in YFe₂, and in 29 crystals whose d ln m/d ln V was 1 or more, another meta-GGA found no magnetic order in half, and typically differed by a factor of two in the rest."}, "caution": "The crystal's structure or ground state is in some doubt; see the notes after the results.", "values": {"log_moment_slope_with_log_volume": 10.4, "hydrostatic_bulk_modulus_GPa": 167}, "structure": {"cell": {"a": 8.336, "c": 3.933}, "sites": [["Pd", "8h", 0.3324, 0.3324, 0], ["Pd", "8i", 0.334, 0, 0], ["Ag", "2a", 0, 0, 0]], "relaxed_in": "r²SCAN", "starting_structure": "a calculated one from the Alexandria database"}, "ground_state": {"method": "r²SCAN", "program": "dft", "energy_above_hull_meV_per_atom": 13, "magnetic_order": "ferromagnetic", "kind_of_order_is_decided_in_this_method": false}, "notes_on_the_results": {"notes": ["With 2% less and more volume (steps of 0.02 in ln V), and the shape and atoms relaxed, in the same magnetic order, the pressure changes by +3.52 and −3.17 GPa, which is a bulk modulus of 167 GPa. Each 1% of volume changes a by 0.34% and c by 0.31%.", "The integral of the spin density's size, which is 0.23 μB per atom, changes by −25.41% when squeezed and by +16.02% when stretched, so d ln m/d ln V is 10.36. The net moment changes by −0.462 and +0.287 μB per formula unit.", "The remaining notes are on the crystal's structure and ground state.", "The magnetic order is undecided, since the lowest states are too close to rank with confidence. DFT often gives a metal weak moments that the real one lacks, so this one's may not be real."]}, "run_times": {"this_property": ["r²SCAN relaxation in a fixed cell, 7 runs (9 atoms, 648 k-points, spin-polarised): from 13 s (1 step) to 27 s (3 steps) on 16 vCPUs (AMD EPYC), summing to 2.1 min."]}}